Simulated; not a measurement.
{"formula": "Ni2Si", "space_group": "Pmmn", "property": "Bader charges", "method": {"name": "r²SCAN, with Bader's analysis of the density", "program": "our DFT code", "known_error": "In our tests on over 100 crystals, our DFT code's and VASP's mean charges of an element differed by 0.01 e in the median, and by about 0.3 e at most, in perchlorates, where our DFT code's match a calculation with all the electrons."}, "notes": ["Sites are numbered by element in the order of the structure's list, and are given only where an element's atoms differ by 0.05 e or more.", "A Bader charge is not an oxidation state: in a salt it's usually smaller, and in an alloy it also counts how the atoms share the space.", "Our own script averages the atoms' charges, and gives any maximum of the density on a bond between two like atoms of a non-metal or metalloid to those atoms.", "Electrons between the atoms, as in an electride, count as an atom's unless the density has a maximum there."], "values": {"mean_charges_e": {"Ni": -0.21, "Si": 0.42}, "charges_of_unlike_sites_e": {"Ni1": -0.15, "Ni2": -0.27}, "mean_basin_volumes_Å3": {"Ni": 10.8, "Si": 10.8}}, "structure": {"origin_choice": 2, "cell": {"a": 2.699, "b": 3.753, "c": 6.381}, "sites": [["Ni", "2a", 0.25, 0.25, 0.1094], ["Ni", "2b", 0.25, 0.75, 0.5504], ["Si", "2a", 0.25, 0.25, 0.756]], "relaxed_in": "r²SCAN", "starting_structure": "a calculated one from the Alexandria database"}, "ground_state": {"method": "r²SCAN", "program": "our DFT code", "energy_above_hull_meV_per_atom": 51, "magnetic_order": "none"}, "notes_on_the_results": {"notes": ["The remaining notes are on the crystal's structure and ground state.", "The crystal lies 51 meV per atom above another structure of this formula, a measured one (COD 2310985) in space group Pnma."]}, "run_times": {"this_property": ["Our DFT code, r²SCAN single point with Bader charges (6 atoms, 1,344 k-points): 25 s on 4 vCPUs (AMD EPYC)."]}}